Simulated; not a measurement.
{"formula": "Mg2CoRuSb2", "space_group": "Ibam", "property": "Bader charges", "method": {"name": "r²SCAN, with Bader's analysis of the density", "program": "our DFT code", "known_error": "In our tests on over 100 crystals, our DFT code's and VASP's mean charges of an element differed by 0.01 e in the median, and by about 0.3 e at most, in perchlorates, where our DFT code's match a calculation with all the electrons."}, "notes": ["A Bader charge is not an oxidation state: in a salt it's usually smaller, and in an alloy it also counts how the atoms share the space.", "Our own script averages the atoms' charges, and gives any maximum of the density on a bond between two like atoms of a non-metal or metalloid to those atoms.", "Electrons between the atoms, as in an electride, count as an atom's unless the density has a maximum there.", "The values leave out spin–orbit coupling.", "The remaining notes are on the crystal's structure and ground state.", "r²SCAN puts the magnetic metals Cr, Fe and Co too low in energy beside many of their compounds, so one that has been made can seem unstable, most of all where that element is among its competing phases.", "r²SCAN can give a metal moments that are too large, or that the real one lacks, and can choose the wrong order."], "caution": "The crystal's structure or ground state is in some doubt; see the notes after the results.", "structure": {"cell": {"a": 5.987, "b": 12.379, "c": 6.104}, "sites": [["Mg", "8j", 0.2491, 0.3601, 0], ["Co", "4a", 0, 0, 0.25], ["Ru", "4b", 0.5, 0, 0.25], ["Sb", "8j", 0.2397, 0.1239, 0]], "relaxed_in": "r²SCAN", "starting_structure": "a calculated one from the Alexandria database"}, "values": {"mean_charges_e": {"Mg": 1.59, "Co": -0.48, "Ru": -1.07, "Sb": -0.81}, "mean_basin_volumes_Å3": {"Mg": 6.3, "Co": 15.5, "Ru": 21.4, "Sb": 31.8}}, "ground_state": {"method": "r²SCAN", "program": "our DFT code", "energy_above_hull_meV_per_atom": 73, "magnetic_order": "antiferromagnetic", "kind_of_order_is_decided_in_this_method": false}, "notes_on_the_results": {"notes": ["The remaining notes are on the crystal's structure and ground state.", "The magnetic order is undecided, since the lowest states are too close to rank with confidence."]}, "run_times": {"this_property": ["Our DFT code, r²SCAN single point with Bader charges (24 atoms, 240 k-points, spin-polarised): 1.9 min on 16 vCPUs (AMD EPYC)."]}}